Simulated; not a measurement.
{"formula": "Mg3TeSe2", "space_group": "Cc", "property": "self-trapping of a carrier as a small polaron", "of": {"carrier": "electron"}, "method": {"name": "r²SCAN+rVV10 supercell at one k-point, searched from several distortions in PBEsol, with the carrier's self-interaction avoided by taking its energy from an orbital of the distorted, neutral cell and its forces from a run with a twentieth of it", "program": "VASP 6.6.1, with our DFT code for the permittivities", "known_error": "In 34 cases in oxides and halides, of which only three were free holes, it agreed with measurement on whether a carrier traps itself."}, "notes": ["A starting distortion around a single atom was calculated for Mg, and for no other element.", "Only a few of the crystal's bonds and sites were distorted, so a trap elsewhere isn't ruled out.", "The values leave out spin–orbit coupling.", "The remaining notes are on the crystal's structure and ground state.", "The gap in r²SCAN+rVV10 is typically 20 to 30% too narrow, by our tests.", "With spin–orbit coupling a gap in r²SCAN+rVV10 is usually too narrow, so it needn't be nearer the real one than the gap without."], "structure": {"cell": {"a": 7.461, "b": 12.939, "c": 7.452, "beta": 109.3}, "sites": [["Mg", "4a", 0, 0.0824, 0], ["Mg", "4a", 0.0262, 0.239, 0.5018], ["Mg", "4a", 0.031, 0.4057, 0.0222], ["Te", "4a", 0.3934, 0.086, 0.1308], ["Se", "4a", 0.3928, 0.2544, 0.6339], ["Se", "4a", 0.3947, 0.4175, 0.1332]], "relaxed_in": "r²SCAN+rVV10", "starting_structure": "a calculated one from the Alexandria database"}, "values": {"trapping_energy_eV": 0.0}, "ground_state": {"method": "r²SCAN+rVV10", "program": "our DFT code", "energy_above_hull_meV_per_atom": 27, "magnetic_order": "none"}, "notes_on_the_results": {"notes": ["The supercell has 48 atoms, and its images lie 11.4 Å apart. In that cell, at one mean-value k-point, away from Γ, VASP relaxed four starting distortions with PBEsol, in which none bound the electron, and then the likeliest of them with r²SCAN+rVV10. In r²SCAN+rVV10, at that k-point, the undistorted cell's lowest empty orbital is 46% on Se, 32% on Mg and 22% on Te, counting only what lies within spheres about the atoms, which would miss much of it if it is s-like.", "No self-trapped electron was found. From the likeliest starting structure it spread too far to count as localised in both functionals, even when the forces that it exerts on the atoms were artificially increased. So the trapping energy is given as 0. A large polaron, wider than the cell, isn't ruled out."]}, "run_times": {"this_property": ["Our DFT code, r²SCAN single point, 2 runs (12 atoms): 14 s (3×3×3 k-mesh) and 37 s (5×5×5 k-mesh) on 4 vCPUs (AMD EPYC).", "Our DFT code, r²SCAN single point with band energies (12 atoms, 3×3×3 k-mesh, bands at 77 k-points): 17 s on 16 vCPUs (AMD EPYC).", "Our DFT code, r²SCAN single point with band energies (12 atoms, 3×3×3 k-mesh, bands at 10 k-points): 19 s on 4 vCPUs (AMD EPYC).", "Our DFT code, r²SCAN DFPT Γ-point phonons, permittivity and Born charges with their ground state (12 atoms, 3×3×3 k-mesh, further k-points of its own for the field's response): 74 s on 16 vCPUs (AMD EPYC)."]}}